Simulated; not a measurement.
{"formula": "BaGe2O5", "space_group": "Cmce", "property": "Raman spectrum", "method": {"name": "harmonic modes at Γ, from force constants, Born charges and Raman tensors by perturbation theory in r²SCAN, with Placzek's formula for a powder's areas at 532 nm and 300 K, off resonance", "program": "The DFT code, with our own scripts for the modes, their symmetries and their areas", "known_error": "In our tests on 40 insulators, half of 110 measured Raman lines were met within 1.4%, and nine in ten within 7%; the line of largest area was the one that is measured strongest in 8 of 10 crystals (whose spectra we took from memory), and no efficiency was set against a measured one."}, "notes": ["Strongest means of largest area. Widths aren't calculated, and a narrow line may stand taller.", "Only a few kinds of bond are examined in naming a mode's motion, so it may also stretch others.", "The remaining notes are on the crystal's structure and ground state.", "The measured crystal that matches it was made under high pressure, and may be only metastable at normal pressure.", "The gap in r²SCAN is typically 20 to 30% too narrow, by our tests."], "caution": "Some of these results are doubtful; see the notes after them.", "values": {"lines_allowed_by_symmetry": 48, "strongest_line_cm-1": 537, "strongest_line_percent_of_area": 19, "strongest_line_efficiency_1e-9_per_cm_per_sr": 68, "total_efficiency_1e-9_per_cm_per_sr": 350, "lines": [{"frequency_cm-1": 46, "symmetry": "Ag", "area_percent_of_strongest": null, "kinetic_energy_and_motion": "Ge 46%, Ba 31%, O 23%"}, {"frequency_cm-1": 48, "symmetry": "B1g", "area_percent_of_strongest": null, "kinetic_energy_and_motion": "Ge 47%, Ba 30%, O 23%"}, {"frequency_cm-1": 84, "symmetry": "B3g", "area_percent_of_strongest": "<1", "kinetic_energy_and_motion": "Ba 60%, Ge 26%"}, {"frequency_cm-1": 91, "symmetry": "Ag", "area_percent_of_strongest": 41, "kinetic_energy_and_motion": "Ba 97%"}, {"frequency_cm-1": 94, "symmetry": "B3g", "area_percent_of_strongest": "<1", "kinetic_energy_and_motion": "Ba 49%, Ge 37%"}, {"frequency_cm-1": 99, "symmetry": "B2g", "area_percent_of_strongest": 3, "kinetic_energy_and_motion": "Ba 68%, Ge 23%"}, {"frequency_cm-1": 107, "symmetry": "B3g", "area_percent_of_strongest": "<1", "kinetic_energy_and_motion": "Ba 49%, Ge 38%"}, {"frequency_cm-1": 125, "symmetry": "B1g", "area_percent_of_strongest": 1, "kinetic_energy_and_motion": "O 65%, Ba 23%"}, {"frequency_cm-1": 147, "symmetry": "Ag", "area_percent_of_strongest": "<1", "kinetic_energy_and_motion": "Ba 69%, Ge 20%"}, {"frequency_cm-1": 154, "symmetry": "B3g", "area_percent_of_strongest": 4, "kinetic_energy_and_motion": "Ge 46%, Ba 40%"}, {"frequency_cm-1": 162, "symmetry": "B1g", "area_percent_of_strongest": "<1", "kinetic_energy_and_motion": "Ba 46%, O 31%, Ge 23%"}, {"frequency_cm-1": 178, "symmetry": "B2g", "area_percent_of_strongest": 8, "kinetic_energy_and_motion": "Ge 49%, Ba 31%, O 20%"}, {"frequency_cm-1": 187, "symmetry": "Ag", "area_percent_of_strongest": 19, "kinetic_energy_and_motion": "Ge 79%, O 21%"}, {"frequency_cm-1": 209, "symmetry": "B1g", "area_percent_of_strongest": "<1", "kinetic_energy_and_motion": "O 67%, Ge 32%"}, {"frequency_cm-1": 225, "symmetry": "B2g", "area_percent_of_strongest": 1, "kinetic_energy_and_motion": "O 80%, Ge 20%"}, {"frequency_cm-1": 232, "symmetry": "B3g", "area_percent_of_strongest": "<1", "kinetic_energy_and_motion": "Ge 72%, O 28%"}, {"frequency_cm-1": 240, "symmetry": "Ag", "area_percent_of_strongest": 12, "kinetic_energy_and_motion": "Ge 70%, O 29%"}, {"frequency_cm-1": 240, "symmetry": "B1g", "area_percent_of_strongest": 7, "kinetic_energy_and_motion": "O 64%, Ge 36%"}, {"frequency_cm-1": 246, "symmetry": "B3g", "area_percent_of_strongest": 8, "kinetic_energy_and_motion": "Ge 65%, O 33%"}, {"frequency_cm-1": 288, "symmetry": "Ag", "area_percent_of_strongest": 53, "kinetic_energy_and_motion": "Ge 66%, O 33%"}, {"frequency_cm-1": 289, "symmetry": "B2g", "area_percent_of_strongest": "<1", "kinetic_energy_and_motion": "O 58%, Ge 42%"}, {"frequency_cm-1": 293, "symmetry": "B1g", "area_percent_of_strongest": 4, "kinetic_energy_and_motion": "O 98%"}, {"frequency_cm-1": 309, "symmetry": "B2g", "area_percent_of_strongest": "<1", "kinetic_energy_and_motion": "O 95%"}, {"frequency_cm-1": 327, "symmetry": "B3g", "area_percent_of_strongest": "<1", "kinetic_energy_and_motion": "O 78%, Ge 22%"}, {"frequency_cm-1": 340, "symmetry": "Ag", "area_percent_of_strongest": 34, "kinetic_energy_and_motion": "O 84%, Ge 16%"}, {"frequency_cm-1": 362, "symmetry": "B1g", "area_percent_of_strongest": 2, "kinetic_energy_and_motion": "O 86%"}, {"frequency_cm-1": 372, "symmetry": "B2g", "area_percent_of_strongest": 2, "kinetic_energy_and_motion": "O 89%"}, {"frequency_cm-1": 385, "symmetry": "B3g", "area_percent_of_strongest": "<1", "kinetic_energy_and_motion": "O 93%; stretches Ge–O"}, {"frequency_cm-1": 389, "symmetry": "B1g", "area_percent_of_strongest": "<1", "kinetic_energy_and_motion": "O 90%"}, {"frequency_cm-1": 389, "symmetry": "Ag", "area_percent_of_strongest": 6, "kinetic_energy_and_motion": "O 88%"}, {"frequency_cm-1": 418, "symmetry": "B3g", "area_percent_of_strongest": 6, "kinetic_energy_and_motion": "O 84%, Ge 16%"}, {"frequency_cm-1": 430, "symmetry": "B2g", "area_percent_of_strongest": 4, "kinetic_energy_and_motion": "O 70%, Ge 30%"}, {"frequency_cm-1": 482, "symmetry": "Ag", "area_percent_of_strongest": 3, "kinetic_energy_and_motion": "O 73%, Ge 27%"}, {"frequency_cm-1": 504, "symmetry": "B2g", "area_percent_of_strongest": 2, "kinetic_energy_and_motion": "O 96%"}, {"frequency_cm-1": 533, "symmetry": "B3g", "area_percent_of_strongest": "<1", "kinetic_energy_and_motion": "O 83%, Ge 17%; stretches Ge–O"}, {"frequency_cm-1": 537, "symmetry": "Ag", "area_percent_of_strongest": 100, "kinetic_energy_and_motion": "O 86%; stretches Ge–O"}, {"frequency_cm-1": 559, "symmetry": "B3g", "area_percent_of_strongest": "<1", "kinetic_energy_and_motion": "O 83%, Ge 16%; stretches Ge–O"}, {"frequency_cm-1": 595, "symmetry": "Ag", "area_percent_of_strongest": 41, "kinetic_energy_and_motion": "O 86%; stretches Ge–O"}, {"frequency_cm-1": 601, "symmetry": "B1g", "area_percent_of_strongest": 12, "kinetic_energy_and_motion": "O 81%, Ge 19%; stretches Ge–O"}, {"frequency_cm-1": 607, "symmetry": "B2g", "area_percent_of_strongest": 7, "kinetic_energy_and_motion": "O 82%, Ge 18%; stretches Ge–O"}, {"frequency_cm-1": 617, "symmetry": "B3g", "area_percent_of_strongest": 4, "kinetic_energy_and_motion": "O 83%, Ge 17%; stretches Ge–O"}, {"frequency_cm-1": 623, "symmetry": "Ag", "area_percent_of_strongest": 34, "kinetic_energy_and_motion": "O 84%, Ge 16%; stretches Ge–O"}, {"frequency_cm-1": 640, "symmetry": "B1g", "area_percent_of_strongest": 5, "kinetic_energy_and_motion": "O 94%; stretches Ge–O"}, {"frequency_cm-1": 711, "symmetry": "B3g", "area_percent_of_strongest": "<1", "kinetic_energy_and_motion": "O 94%; stretches Ge–O"}, {"frequency_cm-1": 726, "symmetry": "Ag", "area_percent_of_strongest": 73, "kinetic_energy_and_motion": "O 92%; stretches Ge–O"}, {"frequency_cm-1": 760, "symmetry": "B3g", "area_percent_of_strongest": "<1", "kinetic_energy_and_motion": "O 98%; stretches Ge–O"}, {"frequency_cm-1": 808, "symmetry": "Ag", "area_percent_of_strongest": 18, "kinetic_energy_and_motion": "O 92%; stretches Ge–O"}, {"frequency_cm-1": 890, "symmetry": "B3g", "area_percent_of_strongest": "<1", "kinetic_energy_and_motion": "O 86%; stretches Ge–O"}], "optical_modes_by_where_symmetry_allows_them": {"Raman": "14Ag + 10B1g + 9B2g + 15B3g", "infrared": "14B1u + 13B2u + 9B3u", "neither Raman nor infrared": "9Au"}, "mean_electronic_permittivity": 3.77}, "structure": {"cell": {"a": 5.546, "b": 9.874, "c": 14.359}, "sites": [["Ba", "8f", 0, 0.1629, 0.0806], ["Ge", "8f", 0, -0.0041, 0.359], ["Ge", "8f", 0, 0.1721, 0.8176], ["O", "8e", 0.25, 0.2536, 0.25], ["O", "8f", 0, -0.0055, 0.2386], ["O", "8f", 0, 0.1676, 0.3989], ["O", "16g", 0.2437, 0.0903, 0.9063]], "relaxed_in": "r²SCAN", "starting_structure": "a measured one from the Crystallography Open Database"}, "ground_state": {"method": "r²SCAN", "program": "dft", "energy_above_hull_meV_per_atom": 29, "magnetic_order": "none"}, "notes_on_the_results": {"notes": ["Its lines under 50 cm⁻¹ aren't counted among the strongest, in the shares or in the efficiencies. They lie close to the laser's own line, and their areas go nearly as the inverse square of an unsure frequency. As calculated, and in percent of the strongest line above 50 cm⁻¹, those areas are 3 at 46 and under 1 at 48 cm⁻¹.", "The line at 726 cm⁻¹ is 73% as strong as the strongest, so the calculation's error could make them change places.", "In the vibration at 537 cm⁻¹, with the largest move of an atom taken as 0.1 Å, the first-order changes of length include −0.01 to +0.10 Å for Ge–O (1.73 to 2.02 Å long, and changing most at 2.02) and −0.07 to 0.00 Å for Ba–O (2.79 to 3.10 Å long, and changing most at 3.10).", "For the three strongest lines above 50 cm⁻¹, the sites with at least 15% of the kinetic energy are: O4 (47%) and O3 (22%) in the Ag line at 537 cm⁻¹; O4 (56%) and O3 (33%) in the Ag line at 726 cm⁻¹; Ge2 (59%) and O4 (21%) in the Ag line at 288 cm⁻¹. An element's sites are numbered in the structure's order.", "With a least direct gap of only 2.77 eV in r²SCAN, the Raman strengths are rough, and in our test a gap of 1.2 eV gave ZnO the wrong strongest line. They grow fast as a gap narrows, so any error in the gap shows in them, and a laser of 2.33 eV that is near the real gap, or above it, gives other strengths, by resonance.", "A separate calculation of its harmonic spectrum, by frozen waves, found no imaginary mode at its own wavevectors."]}, "run_times": {"this_property": ["r²SCAN DFPT Γ-point phonons, permittivity and Born charges with their ground state (32 atoms, 50 k-points, further k-points of its own for the field's response): 3.4 min on 16 vCPUs (AMD EPYC).", "r²SCAN DFPT Raman tensors and χ⁽²⁾ with their ground state (32 atoms, 32 k-points, 72-point k-mesh for the density and further k-points of its own for the field's response): 4.2 min on 16 vCPUs (AMD EPYC).", "Together these used 2.0 vCPU-hours."]}}